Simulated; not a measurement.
{"formula": "K3Co2Cl2F5", "space_group": "Imm2", "property": "relaxed structure and formation energy", "method": {"name": "r²SCAN+U (U = 2.3 eV on Co)", "program": "dft", "known_error": "On oxides and halides with a U in our tests, it missed measured formation enthalpies by 0.03 eV per atom and volumes by 1% on average. Its competing phases and elements may have used any of our builds. Put on one zero, their energies agreed within 0.13 meV per atom in nine of ten, but about one magnetic run in fifty ended in another state."}, "notes": ["A learned potential took the relaxation's first steps, and DFT finished it. No distortion of lower symmetry was looked for, except any that an order of spins or orbitals brings, so the crystal may be unstable against one.", "The hull is built from a list of measured and predicted phases of these elements, in the same method. Most of those were relaxed by a learned potential and then loosely by DFT, which in a few left the potential's cell as it was.", "The energies of the metals with a U, and of O₂, F₂ and Cl₂, each have a shift that is fitted to measured formation enthalpies.", "In our tests on fluorides of Cr and Co, the method favoured the metal's higher valence by about 0.2 eV per metal atom, which bears on the energy above the hull.", "A label such as K1 counts that element's sites, in the structure's order.", "The formation energy is relative to bcc K, Co's fitted energy, Cl₂'s fitted energy and F₂'s fitted energy.", "Our list of phases has no other structure of this formula, so none was compared.", "Its gap is called direct or indirect in the zone of the magnetic cell, which is twice as large as the crystal's primitive cell and folds its bands.", "In our tests on five chlorides and bromides, the gap in r²SCAN with a U was up to 1.5 eV too narrow. We have tested no fluoride, whose gap may be several eV too narrow.", "r²SCAN+U can choose the wrong magnetic order, or give one to a crystal that really has none.", "With a U, an order of the d orbitals can distort a crystal far more than it really does."], "caution": "Some of these results are doubtful; see the notes after them.", "structure": {"cell": {"a": 4.181, "b": 23.121, "c": 4.182}, "sites": [["K", "2a", 0, 0, 0], ["K", "4d", 0, 0.1672, 0.0059], ["Co", "4d", 0, 0.4131, 0.0049], ["Cl", "4d", 0, 0.3087, 0.0042], ["F", "2b", 0, 0.5, 0.0097], ["F", "4d", 0, 0.0841, 0.5042], ["F", "4d", 0, 0.4159, 0.505]], "relaxed_in": "r²SCAN+U (U = 2.3 eV on Co)", "before_relaxation": {"source": "a calculated one from the Alexandria database", "space_group": "I4/mmm", "cell": {"a": 4.202, "c": 23.935}, "sites": [["K", "2a", 0, 0, 0], ["K", "4e", 0, 0, 0.1708], ["Co", "4e", 0, 0, 0.4131], ["Cl", "4e", 0, 0, 0.3103], ["F", "2b", 0, 0, 0.5], ["F", "8g", 0, 0.5, 0.085]]}}, "values": {"formation_energy_eV_per_atom": -2.451, "energy_above_hull_meV_per_atom": 8, "band_gap_eV": 3.87, "gap_is_direct": true, "least_direct_gap_eV": 3.87, "density_g_per_cm3": 3.3, "volume_Å3_per_atom": 16.84, "magnetic_order": "antiferromagnetic", "kind_of_order_is_decided_in_this_method": true, "net_moment_μB_per_formula_unit": 0.0, "dimensions_of_bonding": 3, "is_polar": false, "nearest_neighbours_Å": {"Co–F": 2.01, "Co–Cl": 2.41, "K–F": 2.83}, "neighbours": {"K1": "12 F at 2.84 to 2.99 Å [KF₁₂ cuboctahedron]", "K2": "4 F (1 at 2.83 and 3 at 2.84 Å) and 5 Cl (2 at 3.00, 2 at 3.01 and 1 at 3.27 Å)", "Co": "5 F (1 at 2.01 and 4 at 2.09 Å) and 1 Cl at 2.41 Å [CoF₅Cl octahedron]", "Cl": "1 Co at 2.41 Å and 5 K (2 at 3.00, 2 at 3.01 and 1 at 3.27 Å)", "F1, F2 and F3": "2 Co at 2.01 to 2.09 Å (176 to 179° apart) and 4 K at 2.83 to 2.99 Å"}, "shortest_distances_of_other_pairs_Å": {"K–Co": 3.49, "K–K": 3.87}, "lowest_mixture_of_other_formulas": [{"formula": "KCoF3", "space_group": "Pm-3m", "share_of_atoms": 0.694, "formation_energy_eV_per_atom": -2.694, "structure_is_from": "the Materials Project"}, {"formula": "K2CoCl4", "space_group": "P2_1/c", "share_of_atoms": 0.194, "formation_energy_eV_per_atom": -1.758, "structure_is_from": "the Materials Project"}, {"formula": "KCl", "space_group": "Fm-3m", "share_of_atoms": 0.111, "formation_energy_eV_per_atom": -2.226, "structure_is_from": "the Materials Project"}], "energy_above_that_mixture_meV_per_atom": 8}, "notes_on_the_results": {"notes": ["The crystal's structure is within 0.1 Å of space group I4/mmm.", "The crystal's relaxation began in space group I4/mmm with 12 atoms in the primitive cell, and didn't keep that symmetry.", "Through its 1 Cl and 5 F, Co shares corners with 5 Co (Co–F–Co 176 to 179°). That count leaves out K.", "Occupations of the d shells' natural orbitals, out of 1 for each spin, with U = 2.3 eV on Co: Co, majority 1.00 × 3, 0.99 × 2 and minority 1.00 × 2, 0.10, 0.08, 0.03.", "The electrons with a U may settle in several states, and this is the lowest that a search found in this cell. The orbitals with a U have less symmetry than the starting structure, and the atoms were free to follow."]}, "run_times": {"relaxation_and_ground_state": ["The learned potential PET-OMat, first guess at the structure, which DFT may not use (12 atoms): 15 s on 4 vCPUs (Intel Xeon).", "r²SCAN+U single point (12 atoms, 49 k-points, spin-polarised): 42 s on 4 vCPUs (Intel Xeon).", "r²SCAN+U search for the lowest filling of the orbitals, 3 runs (spin-polarised, light settings): from 57 s (24 atoms, 9 k-points) to 5.4 min (12 atoms, 20 k-points) on 4 vCPUs (Intel Xeon), summing to 9.1 min.", "r²SCAN+U single point, 10 runs (12 atoms): from 15 s (49 k-points, light settings) to 56 s (49 k-points, spin-polarised) on 4 vCPUs (Intel Xeon), summing to 6.4 min.", "r²SCAN+U single point, 10 runs (24 atoms, spin-polarised, light settings): from 10 s (16 k-points) to 29 s (36 k-points) on 16 vCPUs, summing to 2.9 min.", "r²SCAN+U relaxation (12 atoms, 49 k-points, spin-polarised, 6 steps): 54 s on 4 vCPUs (Intel Xeon).", "r²SCAN+U relaxation, 4 runs (spin-polarised): from 12 s (12 atoms, 49 k-points, 3 steps) to 2.7 min (24 atoms, 112 k-points, 5 steps) on 16 vCPUs (Intel Xeon), summing to 3.7 min.", "r²SCAN+U single point with band energies, 2 runs (24 atoms, 112 k-points, spin-polarised): 31 s (bands at 17 k-points) and 2.4 min (bands at 107 k-points) on 16 vCPUs.", "Together these used 3.7 vCPU-hours."]}}